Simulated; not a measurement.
{"formula": "FePd2Au", "space_group": "P4/mmm", "property": "plasma frequency and Fermi velocity", "method": {"name": "r²SCAN", "program": "The DFT code and BoltzTraP2 26.3.1", "known_error": "In our tests on 28 metals, its plasma frequencies missed the measured ones by 13% in the median and were mostly too high, most of all in the magnets Fe and FeSn, at 1.7 and 2.6 times the measured."}, "notes": ["BoltzTraP2 interpolated the bands from 294 irreducible k-points. The sums over the Fermi surface are at 300 K, without spin–orbit coupling, averaged over magnetic domains. The plasma frequency is Drude's, unscreened. All electrons are taken to have one mean free path λ, which isn't calculated. Correlations that make electrons heavier are left out.", "These are the figures of the magnetic order that is given, and can change much with that order.", "The remaining notes are on the crystal's structure and ground state.", "r²SCAN puts the magnetic metals Cr, Fe and Co too low in energy beside many of their compounds, so one that has been made can seem unstable, most of all where that element is among its competing phases.", "r²SCAN can give a metal moments that are too large, or that the real one lacks, and can choose the wrong order."], "structure": {"cell": {"a": 3.984, "c": 3.791}, "sites": [["Fe", "1a", 0, 0, 0], ["Pd", "2e", 0, 0.5, 0.5], ["Au", "1c", 0.5, 0.5, 0]], "relaxed_in": "r²SCAN", "starting_structure": "a calculated one from the Alexandria database"}, "values": {"plasma_frequency_eV": 3.13, "rms_fermi_velocity_1e5_m_per_s": 4.27, "resistivity_times_mean_free_path_1e-16_ohm_m2": 22.7, "lowest_plasma_frequency_eV": 3.0, "highest_plasma_frequency_eV": 3.39, "resistivity_times_mean_free_path_along_best_axis_1e-16_ohm_m2": 18.5, "resistivity_times_mean_free_path_along_worst_axis_1e-16_ohm_m2": 25.7}, "ground_state": {"method": "r²SCAN", "program": "dft", "energy_above_hull_meV_per_atom": 23, "magnetic_order": "antiferromagnetic"}, "notes_on_the_results": {"notes": ["The plasma frequency is 3.00 eV in the ab plane and 3.39 along c, with a root mean square of 3.13. On their own k-mesh, these sums have 0.31 states per eV and atom at the Fermi level.", "The resistivity times λ is 25.7 × 10⁻¹⁶ Ω m² in the ab plane and 18.5 along c, with a harmonic mean of 22.7.", "The remaining notes are on the crystal's structure and ground state.", "The crystal lies 23 meV per atom above another structure of this formula, one from OQMD in space group P4/mmm too but with its atoms arranged differently."]}, "run_times": {"this_property": ["r²SCAN single point with band energies, 3 runs (8 atoms, 1,728 k-points, spin-polarised): from 30 s (bands at 115 k-points) to 41 s (bands at 320 k-points) on 16 vCPUs (AMD EPYC), summing to 1.9 min.", "BoltzTraP2, band interpolation and Boltzmann transport, 2 runs (8 atoms, 16 bands): 4 s (115 irreducible k-points) and 8 s (294 irreducible k-points) on 4 vCPUs (AMD EPYC).", "Together these used 30 vCPU-minutes."]}}